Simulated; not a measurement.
{"formula": "Li3NiCoMnO6", "space_group": "C2", "property": "the optical frequencies, with the atoms that move in each", "method": {"name": "lattice dynamics at Γ, starting from the crystal as relaxed in rev-vdW-DF2", "program": "VASP 6.6.1", "run_in": "rev-vdW-DF2", "as_run": ["VASP calculated the vibrations at Γ from displacements in rev-vdW-DF2, for the relaxed crystal, in its magnetic order."], "in_general": "The harmonic frequencies at the zone centre of the primitive cell are calculated in the ground state's own method and magnetic order, for a metal or an insulator. They leave out the longitudinal shift, anharmonicity and the rest of the zone, so they can't show that a crystal is stable. Against 15 or more crystals' measurements, r²SCAN's and HSE06's highest frequency was typically 2 or 3% off, more if soft. Our DFT code gives the force constants, or VASP the forces on displaced atoms, from which our own scripts take them. The scripts impose the crystal's symmetry and the acoustic sum rule, and find the modes.", "caveats": ["The real crystal has Ni, Co and Mn mixed on one site. This is an ordered model of it."]}, "notes": ["VASP calculated the vibrations at Γ from displacements in rev-vdW-DF2, for the relaxed crystal, in its magnetic order."], "structure": {"cell": {"a": 4.968, "b": 8.601, "c": 4.997, "beta": 109.47}, "sites": [["Li", "2a", 0, 0, 0], ["Li", "2a", 0, 0.3294, 0], ["Li", "2a", 0, 0.6707, 0], ["Ni", "2b", 0, 0.1657, 0.5], ["Co", "2b", 0, 0.8326, 0.5], ["Mn", "2b", 0, 0.4991, 0.5], ["O", "4c", 0.225, 0.6648, 0.7268], ["O", "4c", 0.2483, 0.4909, 0.2768], ["O", "4c", 0.2487, 0.3418, 0.7238]], "relaxed_in": "rev-vdW-DF2", "starting_structure": "a calculated one from the Materials Project"}, "values": {"lowest_optical_vibration_at_Γ_in_cm⁻¹": 179, "highest_vibration_at_Γ_without_the_longitudinal_shift_in_cm⁻¹": 575}, "notes_on_the_results": {"notes": ["Optical vibrations at Γ in cm⁻¹, each with the element that has the largest share of its kinetic energy: 179 (64% Ni), 212 (88% Li), 229 (91% Li), 247 (38% Mn), 263 (68% Ni), 270 (63% Ni), 300 (29% Li), 309 (72% Li), 309 (41% Mn), 334 (75% Li), 344 (90% Li), 367 (54% Li), 369 (67% Li), 372 (68% O), 375 (78% O), 384 (64% O), 396 (71% Li), 415 (51% Li), 429 (86% O), 431 (84% O), 441 (74% O), 447 (91% O), 450 (88% O), 477 (95% O), 478 (73% O), 480 (64% O), 488 (93% O), 501 (96% O), 514 (75% O), 517 (79% O), 527 (38% O), 535 (99% O), 575 (100% O). In a polar crystal these are the transverse frequencies.", "Each element's frequency in cm⁻¹, if one of its atoms moved in every primitive cell, all in step, with the other atoms held, as a root mean square over sites and directions: Li 341, Ni 246, Co 342, Mn 327 and O 443. The root mean square of all the frequencies at Γ, with the three acoustic ones as zero, is 389 cm⁻¹."]}, "run_times": {"this_calculation": ["VASP, rev-vdW-DF2 forces in one displaced cell for Γ phonons, 54 runs (12 atoms, 448 k-points, spin-polarised): 5.0 to 18 min each on 16 vCPUs, summing to 8.4 h."]}}